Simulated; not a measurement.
{"formula": "Cr5Te4Se4", "space_group": "C2/m", "property": "magnetic ground state among collinear orders", "method": {"name": "r²SCAN", "program": "dft", "known_error": "On metals of V to Ni other than oxides and halides in our tests, it told rightly whether a magnet has a net moment or is an antiferromagnet in 82 of 96, made strong magnets' net moments 14% too large on average, and gave moments to 13 of 22 that have no magnetic order. Its competing phases and elements may have used any of our builds. Put on one zero, their energies agreed within 0.13 meV per atom in nine of ten, but about one magnetic run in fifty ended in another state."}, "notes": ["The moments are spins alone, and a site's is that within a sphere whose radius is about 0.4 of its atom's shortest bond.", "A label such as Cr1 counts that element's sites, in the structure's order.", "The values with spin–orbit coupling rest on a further run, with no atom moved and the spins started along c. All the others leave it out.", "The polarisation is averaged over about 0.1 eV.", "Moments that are too large can reverse the polarisation's sign, as they do in iron.", "In our tests r²SCAN made most magnetic metals' net moments too large, a few by over half. A weak moment can be several times too large, and even a large one may not be real.", "Without a U, r²SCAN can turn an insulating sulfide or selenide with moments into a metal, as r²SCAN did GaV₄S₈ in our tests, though most such metals had no gap in HSE06 either.", "r²SCAN's large moments on Cr made several metals' volumes over 5% too large in our tests."], "caution": "Some of these results are doubtful; see the notes after them.", "structure": {"cell": {"a": 12.339, "b": 7.608, "c": 8.438, "beta": 129.86}, "sites": [["Cr", "2a", 0, 0, 0], ["Cr", "4h", 0, 0.2642, 0.5], ["Cr", "4i", 0.265, 0, 0.0112], ["Te", "8j", 0.2112, 0.2498, 0.1932], ["Se", "4i", -0.0008, 0, 0.3012], ["Se", "4i", 0.4823, 0, 0.6859]], "relaxed_in": "r²SCAN", "starting_structure": "a calculated one from the Open Quantum Materials Database"}, "values": {"magnetic_order": "ferromagnetic", "kind_of_order_is_decided_in_this_method": true, "net_moment_μB_per_formula_unit": 14.32, "magnetisation_T": 0.55, "site_moments_μB": {"Cr1": 3.09, "Cr2": 2.97, "Cr3": 2.94, "Te": -0.22, "Se1": -0.16, "Se2": -0.18}, "spin_polarisation_at_fermi_level_percent": 66, "with_spin_orbit": {"sizes_of_spin_moments_μB": {"Cr": {"from": 2.94, "to": 3.09}, "Te": 0.21, "Se": 0.16}, "net_spin_moment_μB_per_formula_unit": 14.44}, "without_it_on_the_same_k_points": {"sizes_of_spin_moments_μB": {"Cr": {"from": 2.94, "to": 3.09}, "Te": 0.21, "Se": 0.17}, "net_spin_moment_μB_per_formula_unit": 14.38}, "list_of_orders": [{"order": "parallel spins", "energy_meV_per_magnetic_atom": 0}, {"order": "spins opposed in half of the Cr1–Cr3 pairs at 3.21 Å, none of the Cr2–Cr2 pairs at 3.59 Å, none of the Cr3–Cr3 pairs at 3.81 Å and half of the Cr1–Cr2 pairs at 5.07 Å", "energy_meV_per_magnetic_atom": 28}, {"order": "spins opposed in none of the Cr1–Cr3 pairs at 3.21 Å, none of the Cr2–Cr2 pairs at 3.59 Å, half of the Cr3–Cr3 pairs at 3.81 Å and none of the Cr1–Cr2 pairs at 5.07 Å", "energy_meV_per_magnetic_atom": 39}, {"order": "spins opposed in all of the Cr1–Cr3 pairs at 3.21 Å, none of the Cr2–Cr2 pairs at 3.59 Å, none of the Cr3–Cr3 pairs at 3.81 Å and all of the Cr1–Cr2 pairs at 5.07 Å", "energy_meV_per_magnetic_atom": 43}]}, "ground_state": {"method": "r²SCAN", "program": "dft", "energy_above_hull_meV_per_atom": 25}, "notes_on_the_results": {"notes": ["By their coarse meshes of k-points, the list's energies can be several meV off.", "This is the lowest state found from 22 collinear starts. The list's distances and energies, per Cr, are from rougher runs with fewer k-points, on the structure relaxed from parallel spins. With the two compared states relaxed and with the full k-points, the best other state lies 25 meV per Cr higher. The list leaves out further states, from +43 up."]}}